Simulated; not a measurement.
{"formula": "NaScVCl6", "space_group": "P-31c", "property": "electric field gradients and quadrupole couplings", "method": {"name": "r²SCAN+U (U = 1 eV on V)", "program": "dft", "known_error": "In our tests on 74 crystals, none a known magnet or with a U, 83 quadrupole couplings lay typically 10% from the measured ones, but small ones can be far off, and in four salts with nearly degenerate d orbitals Fe's Mössbauer splittings were mostly 1.6 to 3 times too large."}, "notes": ["The gradients are for atoms at rest. Vzz is the tensor's principal value of largest size. A coupling is the size of eQVzz/h, for the isotope's tabulated quadrupole moment Q (Stone, IAEA, INDC(NDS)-0833, 2021).", "The gradients are those of the magnetic state, whose order, uneven filling of the orbitals or slight distortion can give a site a gradient or an asymmetry that the structure's symmetry forbids. Where it makes a site's atoms differ, the largest is given. An NQR line leaves out the hyperfine field of that order, which would split it.", "The remaining notes are on the crystal's structure and ground state.", "In our tests on five chlorides and bromides, the gap in r²SCAN with a U was up to 1.5 eV too narrow.", "r²SCAN+U can choose the wrong magnetic order, or give one to a crystal that really has none."], "caution": "The crystal's structure or ground state is in some doubt; see the notes after the results.", "values": {"sites": {"Na": {"Vzz_1e21_V_per_m2": -0.167, "asymmetry": 0.0, "isotope": "23Na", "quadrupole_coupling_size_MHz": 0.421, "highest_NQR_line_MHz": 0.211}, "Sc": {"Vzz_1e21_V_per_m2": 0.177, "asymmetry": 0.0, "isotope": "45Sc", "quadrupole_coupling_size_MHz": 0.944, "highest_NQR_line_MHz": 0.202}, "V": {"Vzz_1e21_V_per_m2": -0.052, "asymmetry": 0.0, "isotope": "51V", "quadrupole_coupling_size_MHz": 0.065, "highest_NQR_line_MHz": 0.014}, "Cl": {"Vzz_1e21_V_per_m2": -6.84, "asymmetry": 0.1, "Vzz_axis": "at 86° to its shortest bond (to Sc)", "isotope": "35Cl", "quadrupole_coupling_size_MHz": 13.5, "highest_NQR_line_MHz": 6.76}}}, "structure": {"cell": {"a": 6.389, "c": 12.326}, "sites": [["Na", "2b", 0, 0, 0], ["Sc", "2c", "1/3", "2/3", 0.25], ["V", "2d", "2/3", "1/3", 0.25], ["Cl", "12i", -0.0006, 0.3564, 0.6352]], "relaxed_in": "r²SCAN+U (U = 1 eV on V)", "starting_structure": "a calculated one from the Alexandria database"}, "ground_state": {"method": "r²SCAN+U", "program": "dft", "energy_above_hull_meV_per_atom": 0, "magnetic_order": "ferromagnetic", "kind_of_order_is_decided_in_this_method": false}, "notes_on_the_results": {"notes": ["Among the atoms of Cl, Vzz lies along 6 different directions.", "By Löwdin's projections, Cl's p orbital along the axis of Vzz holds 1.92 electrons, and the two across it 1.81 each on average. These counts move charge from anions to cations, so they compare only between sites with like neighbours, and to about 0.03 electron. In our tests an imbalance of under 0.2 electron followed the gradient poorly.", "The remaining notes are on the crystal's structure and ground state.", "The magnetic order is undecided, since the lowest states are too close to rank with confidence."]}, "run_times": {"this_property": ["r²SCAN+U single point with electric field gradients (18 atoms, 108 k-points, spin-polarised): 22 s on 16 vCPUs (Intel Xeon).", "r²SCAN+U single point (18 atoms, 108 k-points, spin-polarised): 26 s on 16 vCPUs (Intel Xeon).", "Together these used 13 vCPU-minutes."]}}